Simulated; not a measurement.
{"formula": "ZnHfN2", "space_group": "I4_1/amd", "property": "elastic stiffness", "method": {"name": "r²SCAN, from the stresses under strains of about 1% with the atoms relaxed, at 0 K", "program": "dft", "known_error": "In our tests of r²SCAN on semiconductors and insulators without moments, the bulk modulus was typically 6% from the measured one (167 crystals), and the shear modulus 4%, mostly too high (57)."}, "notes": ["The constants are the independent ones, in Voigt's notation, with x along a and y in the plane of a and b.", "The first three moduli are a polycrystal's, as Hill's means of Reuss's and Voigt's bounds, and they give the sound speeds and the Debye temperature. The hydrostatic bulk modulus is a single crystal's, in the limit of zero pressure. The minimum conductivity is Cahill's estimate of what vibrations alone would carry in the same solid fully disordered, at high temperature, and isn't the crystal's.", "An elastically stable crystal can still have unstable vibrations.", "The values leave out spin–orbit coupling.", "The remaining notes are on the crystal's structure and ground state.", "The gap in r²SCAN is typically 20 to 30% too narrow, by our tests."], "caution": "Some of these results are doubtful; see the notes after them.", "structure": {"origin_choice": 2, "cell": {"a": 4.351, "c": 9.585}, "sites": [["Zn", "4a", 0, 0.75, 0.125], ["Hf", "4b", 0, 0.25, 0.375], ["N", "8e", 0, 0.25, 0.1445]], "relaxed_in": "r²SCAN", "starting_structure": "a calculated one from the Alexandria database"}, "values": {"bulk_modulus_GPa": 190, "shear_modulus_GPa": 102, "young_modulus_GPa": 261, "poisson_ratio": 0.27, "elastically_stable": true, "elastic_constants_GPa": {"C11": 405, "C12": 209, "C13": 146, "C33": 163, "C44": 127, "C66": 160}, "density_g_per_cm3": 9.95, "hydrostatic_bulk_modulus_GPa": 161, "bulk_modulus_bounds_GPa": [161, 219], "shear_modulus_bounds_GPa": [90.6, 114], "universal_anisotropy_index": 1.7, "bulk_over_shear_modulus": 1.86, "young_moduli_along_x_y_z_GPa": [252, 252, 93.3], "linear_compressibilities_along_x_y_z_per_TPa": [0.29, 0.29, 5.63], "longitudinal_sound_speed_km_per_s": 5.73, "transverse_sound_speed_km_per_s": 3.21, "mean_sound_speed_km_per_s": 3.57, "debye_temperature_K": 473, "minimum_lattice_thermal_conductivity_W_per_m_K": 1.3}, "ground_state": {"method": "r²SCAN", "program": "dft", "energy_above_hull_meV_per_atom": 64, "magnetic_order": "none"}, "notes_on_the_results": {"notes": ["The crystal is so anisotropic that its polycrystal's bulk modulus, and what follows from that, is only a rough guide.", "The remaining notes are on the crystal's structure and ground state.", "The crystal lies 64 meV per atom above another structure of this formula, one from the Materials Project in space group P3m1."]}, "run_times": {"this_property": ["r²SCAN relaxation in a fixed cell for the elastic constants (8 atoms, 200 k-points, 6 steps): 9 s on 16 vCPUs (AMD EPYC).", "r²SCAN relaxation in a fixed cell for the elastic constants, 4 runs (8 atoms, 200 k-points): from 7 s (1 step) to 18 s (5 steps) on 4 vCPUs (AMD EPYC), summing to 49 s.", "Together these used 5.7 vCPU-minutes."]}}